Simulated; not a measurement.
{"formula": "La5As4S", "space_group": "Immm", "property": "Bader charges", "method": {"name": "r²SCAN+rVV10, with Bader's analysis of the density", "program": "our DFT code", "known_error": "In our tests on over 100 crystals, our DFT code's and VASP's mean charges of an element differed by 0.01 e in the median, and by about 0.3 e at most, in perchlorates, where our DFT code's match a calculation with all the electrons."}, "notes": ["A Bader charge is not an oxidation state: in a salt it's usually smaller, and in an alloy it also counts how the atoms share the space.", "Our own script averages the atoms' charges, and gives any maximum of the density on a bond between two like atoms of a non-metal or metalloid to those atoms.", "Electrons between the atoms, as in an electride, count as an atom's unless the density has a maximum there."], "values": {"mean_charges_e": {"La": 1.66, "As": -1.71, "S": -1.45}, "mean_basin_volumes_Å3": {"La": 22.9, "As": 35.1, "S": 30.8}}, "structure": {"cell": {"a": 4.33, "b": 6.116, "c": 21.602}, "sites": [["La", "2a", 0, 0, 0], ["La", "4i", 0, 0, 0.2004], ["La", "4i", 0, 0, 0.4001], ["As", "4j", 0.5, 0, 0.0986], ["As", "4j", 0.5, 0, 0.3021], ["S", "2d", 0.5, 0, 0.5]], "relaxed_in": "r²SCAN+rVV10", "starting_structure": "a calculated one from the Alexandria database"}, "ground_state": {"method": "r²SCAN+rVV10", "program": "our DFT code", "energy_above_hull_meV_per_atom": 4, "magnetic_order": "none"}, "run_times": {"this_property": ["Our DFT code, r²SCAN+rVV10 single point with Bader charges (10 atoms, 336 k-points): 10 s on 16 vCPUs (AMD EPYC)."]}}